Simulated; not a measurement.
{"formula": "CsAgHfBr6", "space_group": "P-31c", "property": "relaxed structure and formation energy", "method": {"name": "r²SCAN+rVV10", "program": "dft"}, "notes": ["A learned potential took the relaxation's first steps, and DFT finished it. No distortion of lower symmetry was looked for, except any that an order of spins or orbitals brings, so the crystal may be unstable against one.", "The values with spin–orbit coupling rest on a further run, with no atom moved. All the others leave it out.", "The hull is built from a list of measured and predicted phases of these elements, in the same method. Most of those were relaxed by a learned potential and then loosely by DFT, which in a few left the potential's cell as it was.", "In our tests the cohesive energies of 22 transition metals missed by 0.4 eV per atom on average, and a compound carries its elements' errors in proportion.", "The formation energy is relative to bcc Cs, fcc Ag, hcp Hf and solid Br₂.", "Our list of phases has no other structure of this formula, so none was compared.", "r²SCAN+rVV10 puts Cu's and Ag's filled d levels too high, so such a compound's gap is typically 1 to 2 eV too narrow, and can close."], "values": {"formation_energy_eV_per_atom": -1.422, "energy_above_hull_meV_per_atom": 74, "cohesive_energy_eV_per_atom": 3.59, "band_gap_eV": 2.77, "gap_is_direct": true, "least_direct_gap_eV": 2.77, "density_g_per_cm3": 4.31, "volume_Å3_per_atom": 38.49, "magnetic_order": "none", "formation_energy_with_spin_orbit_eV_per_atom": -1.417, "band_gap_with_spin_orbit_eV": 2.7, "least_direct_gap_with_spin_orbit_eV": 2.7, "dimensions_of_bonding": 3, "is_polar": false, "nearest_neighbours_Å": {"Hf–Br": 2.62, "Ag–Br": 2.85, "Cs–Br": 3.56}, "neighbours": {"Cs": "6 Br at 3.56 Å [CsBr₆ octahedron, angles 78 to 102°]", "Ag": "6 Br at 2.85 Å [AgBr₆ octahedron, angles 79 to 94°]", "Hf": "6 Br at 2.62 Å [HfBr₆ octahedron, angles 88 to 94°]", "Br": "1 Hf at 2.62 Å, 1 Ag at 2.85 Å (Hf–Br–Ag 97°) and 1 Cs at 3.56 Å"}, "lowest_mixture_of_other_formulas": [{"formula": "CsHf2Br9", "space_group": "P2/c", "share_of_atoms": 0.444, "formation_energy_eV_per_atom": -1.703, "structure_is_from": "the Materials Project"}, {"formula": "Cs2HfBr6", "space_group": "Fm-3m", "share_of_atoms": 0.333, "formation_energy_eV_per_atom": -1.926, "structure_is_from": "the Materials Project"}, {"formula": "AgBr", "space_group": "Fm-3m", "share_of_atoms": 0.222, "formation_energy_eV_per_atom": -0.436, "structure_is_from": "the Materials Project"}], "energy_above_that_mixture_meV_per_atom": 74}, "structure": {"cell": {"a": 7.084, "c": 15.941}, "sites": [["Cs", "2b", 0, 0, 0], ["Ag", "2c", "1/3", "2/3", 0.25], ["Hf", "2d", "2/3", "1/3", 0.25], ["Br", "12i", 0.0255, 0.376, 0.654]], "relaxed_in": "r²SCAN+rVV10", "before_relaxation": {"source": "a calculated one from the Alexandria database", "space_group": "P-31c", "cell": {"a": 7.345, "c": 15.834}, "sites": [["Cs", "2b", 0, 0, 0], ["Ag", "2c", "1/3", "2/3", 0.25], ["Hf", "2d", "2/3", "1/3", 0.25], ["Br", "12i", 0.0295, 0.3907, 0.6529]]}}, "notes_on_the_results": {"notes": ["Through its 6 Br, Ag shares edges with 3 Hf. Through its 6 Br, Hf shares edges with 3 Ag. That count leaves out Cs.", "No moments survive from a start with parallel spins.", "The band gap is direct, at Γ."], "on_the_method": {"known_error": "On compounds with a large volume per atom in our tests, it missed measured formation enthalpies by 0.06 eV per atom and volumes by 1.7% on average. Its competing phases and elements may have used any of our builds. Put on one zero, their energies agreed within 0.13 meV per atom in nine of ten, but about one magnetic run in fifty ended in another state."}}, "run_times": {"relaxation_and_ground_state": ["The learned potential PET-MAD, first guess at the structure, which DFT may not use (18 atoms): 9 s on 4 vCPUs (AMD EPYC).", "r²SCAN+rVV10 single point (18 atoms, 32 k-points, spin-polarised): 37 s on 16 vCPUs (Intel Xeon).", "r²SCAN+rVV10 single point (18 atoms, 12 k-points): 13 s on 4 vCPUs (Intel Xeon).", "r²SCAN+rVV10 relaxation, 2 runs (18 atoms): 12 s (75 k-points, 2 steps) and 16 s (32 k-points, 5 steps) on 16 vCPUs (Intel Xeon).", "r²SCAN+rVV10 single point with band energies (18 atoms, 32 k-points, bands at 28 k-points): 15 s on 16 vCPUs (Intel Xeon).", "r²SCAN+rVV10 single point with band energies (18 atoms, 32 k-points, bands at 3 k-points): 20 s on 4 vCPUs (Intel Xeon).", "r²SCAN+rVV10+SOC single point with band energies (18 atoms, 12 k-points, bands at 8 k-points): 27 s on 16 vCPUs (Intel Xeon).", "Together these used 31 vCPU-minutes."]}}